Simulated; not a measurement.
{"film": "amorphous In–Zn oxide (In:Zn = 2:1)", "defect": "one H in an oxygen vacancy", "method": "Plane-wave PAW DFT in VASP 6.6.1, with the potentials In_d, Ga_d_GW, Zn, O and H, at 450 eV, in a periodic amorphous cell of about 72 metal atoms, made self-consistent at the one k-point (¼, ¼, ¼). Each run begins with a rough one in PBEsol, which in a charged cell gives a BRMIX warning, as it starts from neutral atoms. Every run is a single point at a structure that r²SCAN relaxed in our DFT code, in a cell that a learned potential had quenched. A defect's structure is a minimum from a search about one site. It needn't be the lowest there, nor its charge the stable one. The cell has one defect for about 100 O, and a uniform background cancels any charge. Its O are matched to the perfect film's by the least movement, which also names any vacant site, and a distance from the defect is from the nearest of that site and its H. r²SCAN and LAK are meta-GGAs, and HSE06 is a screened hybrid. A shift is a core electron's binding energy, as XPS sees it, less its element's mean in the perfect cell. An initial-state shift has no hole, and is that of the depth of r²SCAN's 1s level, for the metals too. A shift with the hole comes from the cost in total energy of taking an electron from one atom's O 1s, In 3d, Ga 2p or Zn 2p shell and out of the cell, while the valence electrons relax, without spin, and the atoms and the other core electrons are held. That cost less the 1s level's depth is set against its mean over eight O, or two atoms of that metal, drawn at random from the perfect cell, and the difference is added to the initial-state shift. A defect's cell is aligned with the perfect one on the levels of the half of the atoms that lie furthest from the defect. The atoms described are any hydroxyl's O, the nearest metal to any H on metal and, where electrons are trapped, the nearby metal or pair of metals whose spheres gain most s electrons in r²SCAN. Beside an H, those must also match the metals that hold the electrons in our DFT code. If that leaves no O or no metal, the most changed one is added, which is that within 4 Å whose 1s level the defect moves most, up or down. In, Ga and Zn count as bonded to O within 2.65, 2.35 and 2.5 Å, and to H within 2.45, 2.2 and 2.25, and H to O within 1.3.", "film's_making": "The film is modelled by 8 cubic, periodic and stoichiometric cells of 168 atoms, with no surface and no hydrogen of their own. A learned potential cooled each from a melt, at 30 K/ps from 1,900 to 700 K, at no pressure. Most compositions were cooled more slowly, but those like this one then tend to crystallise. r²SCAN relaxed the cells to zero pressure, though a cube keeps a shear stress of about 1 GPa, and aged them: it put a vacancy (neutral, and +2) or a proton at each O, or a hydride beside each metal atom, relaxed, undid that and relaxed again, and kept any form that was over 0.04 eV lower with no O–O or metal–metal bond. A wider search can still find lower ones. A sputtered or ALD film isn't made so, and its structure may differ.", "known_errors": "An initial-state shift can have the wrong sign beside a defect: in our first 450 or so defects, r²SCAN's hole added 0.4 to 1.0 eV at a hydroxyl, and took 0.3 to 1.0 eV from a metal with trapped electrons, 0.2 ± 0.1 from a hydride's metal and 0.1 ± 0.2 from an O beside a vacancy. Beside a charged defect that was alone, with no free carriers, the shifts would be roughly 0.2 eV higher for each positive charge and lower for each negative one, which can be 100% of them, and that isn't added. The few drawn atoms leave the zero of the shifts with a hole unsure by about 0.04 eV, or 8% of a shift of 0.5 eV. In five defects' cells, a cutoff of 600 eV or four k-points moved r²SCAN's shifts by at most 0.01 eV, or 2% of their mean size. Between gases, such shifts were within about 5% of those of PySCF with all electrons, though each metal had only two or three gases. No larger cell was tried, and no second code has repeated a film.", "lab_check": "Against hydroxyls' measured O 1s shifts in eight crystalline hydroxides and oxyhydroxides, r²SCAN's were 14% (0.16 eV) off on average, mostly too small, which passes our bar of 25%. LAK's and HSE06's were 12% off. In amorphous InGaZnO₄, ZnGa₂O₄ and ZnAl₂O₄, seven separations of O 1s from a metal's line, less the same in that metal's own oxide, were 92% (0.23 eV) off in r²SCAN, which misses that bar, though the sources themselves scatter by 0.1 to 0.3 eV. The shifts of metal–metal bonds in GaSe and InSe had the right sign and were 33% too small, but are too few for a test. No shift at a vacancy or a hydride was checked.", "series": "XPS shifts: single H atoms in oxygen vacancies in amorphous In–Zn oxide (In:Zn = 2:1)", "cell": {"name": "cell 5, site 141", "atoms_with_no_defect": "In48 Zn24 O96", "side_Å": 12.98, "film's_density_g/cm³": 6.48}, "charge": "+1", "hydrogen_is": "H on metal", "metals_about_the_vacant_site_in_the_perfect_film": "In2Zn2", "atoms_within_4_Å_of_the_defect_or_described_below,_by_their_numbers_in_this_cell,_xyz_in_Å": "the vacant site: -0.23 -0.10 0.47; H 167: 0.00 0.00 0.00; Zn 67: -1.25 0.38 -0.96; Zn 54: 1.03 -1.23 -0.63; In 13: -1.13 -1.48 1.81; O 141: 1.12 -1.99 1.24; O 78: -0.05 -0.31 3.15; O 144: -1.93 1.99 0.09; O 153: 2.43 -0.12 -1.37; O 84: -1.97 -1.43 -1.38; O 105: -3.00 -0.78 1.14; In 45: 1.29 1.32 2.59; O 145: 0.73 2.81 1.27; O 119: 2.79 0.25 1.51; O 95: 0.59 -3.07 -1.27; O 163: -1.96 1.39 -2.45; O 134: -1.27 -3.40 0.85; In 30: -3.53 1.26 1.28; O 136: -2.26 1.89 2.86; O 114: -0.10 -0.23 -3.72; In 9: 3.54 1.25 -0.17; In 42: -1.29 3.40 1.55", "about_this_form": ["The film doesn't go back once this defect is undone, so its changes include a lasting rearrangement."], "atoms": [{"line": "O 1s of atom 119", "is": "the most changed O within 4 Å", "neighbours_(and_how_many_O_each_metal_has)": "In at 2.10 Å (5 O), In at 2.14 Å (5 O), In at 2.19 Å (5 O), In at 2.21 Å (6 O)", "from_the_defect_Å": 3.18, "in_the_perfect_film": "In at 2.07 Å (5 O), In at 2.08 Å (6 O), In at 2.08 Å (5 O)", "moved_from_there_Å": 0.4, "initial-state_shift_in_r²SCAN_eV": 0.63, "of_which_the_change_from_the_perfect_film_eV": 0.67, "shift_with_the_hole_eV": {"r²SCAN": 0.71, "LAK": 0.73, "HSE06": 0.76}}, {"line": "Zn 2p of atom 67", "is": "the nearest metal to an H on metal", "neighbours": "O at 1.93, 1.99 and 2.04 Å; H at 1.62 Å; nearest metal Zn at 2.81 Å", "from_the_defect_Å": 1.62, "in_the_perfect_film": "O at 1.89, 1.93, 2.01 and 2.04 Å; nearest metal Zn at 3.07 Å", "moved_from_there_Å": 0.14, "initial-state_shift_in_r²SCAN_eV": 0.81, "of_which_the_change_from_the_perfect_film_eV": 0.66, "shift_with_the_hole_eV": {"r²SCAN": 0.48, "LAK": 0.44, "HSE06": 0.49}}], "other_atoms_within_4_Å": {"columns": "the atom (and its neighbours), its distance from the defect in Å, its initial-state shift in r²SCAN, and the change in that from the perfect film, in eV", "rows": ["Zn 54 (3 O and 1 H, was 4 O) 1.72 0.81 0.79", "In 13 (5 O) 2.12 0.70 0.47", "O 141 (In3Zn, was In2Zn2) 2.44 0.07 0.21", "O 78 (In3Zn) 2.69 0.80 0.45", "O 144 (In3Zn) 2.72 -0.12 0.27", "O 153 (In3Zn) 2.80 0.04 0.03", "O 84 (In2Zn2) 2.80 0.01 0.02", "O 105 (In3) 2.93 0.17 -0.04", "In 45 (5 O) 2.97 0.44 0.37", "O 145 (In2Zn) 3.16 -0.01 0.22", "O 95 (In3Zn) 3.37 0.39 0.05", "O 163 (In3Zn) 3.43 0.10 -0.08", "O 134 (In4) 3.48 0.39 0.03", "In 30 (5 O) 3.67 -0.12 -0.03", "O 136 (In4) 3.71 -0.19 0.05", "O 114 (In3Zn) 3.73 -0.41 -0.07", "In 9 (5 O) 3.76 0.40 0.30", "In 42 (5 O, was 6 O) 3.81 -0.07 0.21"]}, "initial-state_shifts_in_r²SCAN_of_the_cell's_95_O": {"mean_change_from_the_perfect_film_of_the_13_within_4_Å_eV": 0.14, "greatest_eV": {"here": 0.82, "at_the_same_sites_in_the_perfect_film": 0.73}, "number_over_+0.8_eV": {"here": 1, "at_the_same_sites_in_the_perfect_film": 0}}, "rough_addition_to_the_shifts_beside_the_defect_if_it_were_alone,_with_no_background_or_free_carriers,_as_a_point_charge_in_the_film's_calculated_static_permittivity_eV": 0.18, "mean_seconds_for_one_hole_on_16_vCPUs,_with_the_last_two_starting_from_r²SCAN's_orbitals": {"the start in PBEsol": 208, "r²SCAN": 492, "LAK": 412, "HSE06": 2284}, "run_times": ["r²SCAN ground state, with core levels and field gradients, in VASP, 2 runs (168 atoms): 705 to 785 s each on 16 vCPUs (AMD EPYC).", "single points with a core hole in r²SCAN, then LAK, then HSE06, in VASP, 2 runs (168 atoms): 3,329 to 3,468 s each on 16 vCPUs (AMD EPYC, Intel Xeon).", "LAK ground state, with core levels and field gradients, in VASP (168 atoms): 603 s on 16 vCPUs (Intel Xeon).", "HSE06 ground state, with core levels and field gradients, in VASP (168 atoms): 2,853 s on 16 vCPUs (Intel Xeon)."]}